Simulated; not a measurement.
{"formula": "La4IrIn", "space_group": "F-43m", "property": "relaxed structure and formation energy", "method": {"name": "r²SCAN", "program": "dft", "known_error": "On alloys and other crystals with few anions or none in our tests, it missed measured formation enthalpies by 0.05 eV per atom and volumes by 1.5% on average. Its competing phases and elements may have used any of our builds. Put on one zero, their energies agreed within 0.13 meV per atom in nine of ten, but about one magnetic run in fifty ended in another state."}, "notes": ["A learned potential took the relaxation's first steps, and DFT finished it. No distortion of lower symmetry was looked for, except any that an order of spins or orbitals brings, so the crystal may be unstable against one.", "The values with spin–orbit coupling rest on a further run, with no atom moved. All the others leave it out.", "The hull is built from a list of measured and predicted phases of these elements, in the same method. Most of those were relaxed by a learned potential and then loosely by DFT, which in a few left the potential's cell as it was.", "In our tests the cohesive energies of 22 transition metals missed by 0.4 eV per atom on average, and a compound carries its elements' errors in proportion.", "The states at the Fermi level are averaged over about 0.1 eV.", "A label such as La1 counts that element's sites, in the structure's order.", "The formation energy is relative to double hcp La, fcc Ir and tetragonal In.", "Our list of phases has no other structure of this formula, so none was compared."], "structure": {"cell": {"a": 14.332}, "sites": [["La", "16e", 0.0973, 0.0973, 0.0973], ["La", "24f", 0.3083, 0, 0], ["La", "24g", 0.5586, 0.25, 0.25], ["Ir", "16e", 0.8907, 0.8907, 0.8907], ["In", "16e", 0.33, 0.33, 0.33]], "relaxed_in": "r²SCAN", "before_relaxation": {"source": "a calculated one from the Alexandria database", "space_group": "F-43m", "cell": {"a": 14.33}, "sites": [["La", "16e", 0.0978, 0.0978, 0.0978], ["La", "24f", 0.3091, 0, 0], ["La", "24g", 0.5578, 0.25, 0.25], ["Ir", "16e", 0.8909, 0.8909, 0.8909], ["In", "16e", 0.3304, 0.3304, 0.3304]]}}, "values": {"formation_energy_eV_per_atom": -0.606, "energy_above_hull_meV_per_atom": 4, "cohesive_energy_eV_per_atom": 4.81, "band_gap_eV": 0.0, "states_at_fermi_level_per_eV_per_atom": 0.94, "unenhanced_sommerfeld_coefficient_mJ_per_K2_per_mol_of_atoms": 2.23, "density_g_per_cm3": 7.79, "volume_Å3_per_atom": 30.67, "magnetic_order": "none", "formation_energy_with_spin_orbit_eV_per_atom": -0.6, "band_gap_with_spin_orbit_eV": 0.0, "states_at_fermi_level_with_spin_orbit_per_eV_per_atom": 0.91, "dimensions_of_bonding": 3, "is_polar": false, "nearest_neighbours_Å": {"La–Ir": 2.94, "In–In": 3.24, "La–In": 3.46}, "neighbours": {"La1": "3 Ir at 2.97 Å, 9 La (3 at 3.61, 3 at 3.82 and 3 at 3.94 Å) and 3 In at 3.65 Å", "La2": "2 In at 3.46 Å, 10 La (2 at 3.61, 4 at 3.77 and 4 at 3.89 Å) and 2 Ir at 3.61 Å", "La3": "2 Ir at 2.94 Å (151° apart), 2 In at 3.66 Å and 10 La (4 at 3.77, 2 at 3.82 and 4 at 3.88 Å)", "Ir": "9 La (3 at 2.94, 3 at 2.97 and 3 at 3.61 Å)", "In": "3 In at 3.24 Å and 9 La (3 at 3.46, 3 at 3.65 and 3 at 3.66 Å) [icosahedron]"}, "lowest_mixture_of_other_formulas": [{"formula": "La8IrIn3", "space_group": "P6_3mc", "share_of_atoms": 0.571, "formation_energy_eV_per_atom": -0.574, "structure_is_by_analogy": true}, {"formula": "La7Ir3", "space_group": "P6_3mc", "share_of_atoms": 0.238, "formation_energy_eV_per_atom": -0.635, "structure_is_from": "the Materials Project"}, {"formula": "La5Ir2In", "space_group": "I4/mcm", "share_of_atoms": 0.191, "formation_energy_eV_per_atom": -0.686, "structure_is_by_analogy": true}], "energy_above_that_mixture_meV_per_atom": 4}, "notes_on_the_results": {"notes": ["The relaxed crystal is itself among the listed phases, one built by analogy with a form of Gd₄IrIn.", "No lower state came from starting with parallel or opposed spins."]}, "run_times": {"relaxation_and_ground_state": ["The learned potential PET-MAD, first guess at the structure, which DFT may not use (24 atoms): 14 s on 4 vCPUs (Intel Xeon).", "r²SCAN single point, 2 runs (24 atoms): 34 s (16 k-points, spin-polarised) and 34 s (4×4×4 k-mesh, light settings) on 4 vCPUs.", "r²SCAN single point, 19 runs: from 14 s (24 atoms, 5×5×5 k-mesh) to 3.4 min (48 atoms, 32 k-points, spin-polarised, light settings) on 16 vCPUs, summing to 17 min.", "r²SCAN relaxation (24 atoms, 4×4×4 k-mesh, 5 steps): 23 s on 16 vCPUs (AMD EPYC).", "r²SCAN single point with band energies (24 atoms, 4×4×4 k-mesh, bands at 32 k-points): 42 s on 16 vCPUs (AMD EPYC).", "r²SCAN single point with density of states (24 atoms, 3×3×3 k-mesh, 6×6×6 k-mesh for the density of states): 18 s on 16 vCPUs (AMD EPYC).", "r²SCAN+SOC single point with density of states (24 atoms, 3×3×3 k-mesh, 6×6×6 k-mesh for the density of states): 77 s on 16 vCPUs (AMD EPYC).", "Together these used 5.2 vCPU-hours."]}}